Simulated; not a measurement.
{"formula": "BaSr2Ni", "space_group": "Cmcm", "property": "optical response and colour of a metal", "method": {"name": "r²SCAN+rVV10", "program": "dft", "known_error": "In our tests on 21 metals, its reflectance near 633 nm missed the measured one by 4 percentage points in the median, but by 19 to 28 in copper, TiN and AuAl₂, and in an earlier test by 38 in VN."}, "notes": ["The spectrum is that of independent particles, without local fields or spin–orbit coupling. The free electrons' damping isn't calculated, but taken as 0.1 eV. The transitions between bands are smeared by 0.1 eV, and their lifetimes, which would smooth peaks and dips, are left out.", "A reflectance is a flat surface's at normal incidence, and the colour is that of its mirror reflection in daylight. They and ε are means over polarisations. The film is free-standing and has that mean ε, and the sunlight is AM1.5G. The sphere is far smaller than the wavelength, and a value for a range is a mean over photon energy. The dip is the lowest clear local minimum from 390 to 750 nm, and its place is only rough.", "Local fields would change ε most for light polarised perpendicular to its layers.", "The lowest plasmon is taken as the first energy at which ε₁ rises through zero with an ε₂ under 2, or under 5 if that zero is sharp. The strongest peak of energy loss can lie far higher."], "structure": {"cell": {"a": 4.179, "b": 14.273, "c": 10.612}, "sites": [["Ba", "4c", 0, 0.0958, 0.25], ["Sr", "8f", 0, 0.3509, 0.076], ["Ni", "4c", 0, 0.7435, 0.25]], "relaxed_in": "r²SCAN+rVV10", "starting_structure": "a calculated one from the Alexandria database"}, "values": {"unscreened_plasma_energy_of_free_electrons_eV": 1.84, "least_unscreened_plasma_energy_over_polarisations_eV": 1.75, "polarisation_of_plasmon_and_onset": "along b", "lowest_plasmon_eV": 6.55, "interband_onset_eV": null, "reflectance_percent": {"450 nm": 56, "550 nm": 56, "633 nm": 57, "650 nm": 58}, "permittivity_at_633_nm": {"ε1": -5.7, "ε2": 12}, "dip_in_reflectance": {"wavelength_nm": 470, "reflectance_percent": 53}, "interband_ε2": {"0.5 eV": 50, "0.75 eV": 34, "1 eV": 25, "1.25 eV": 23, "1.5 eV": 20, "2 eV": 12, "3 eV": 4.9, "5 eV": 2.0}, "plasmonic_quality_−ε1/ε2_at_633_nm": 0.47, "colour_CIELAB": {"L*": 80, "a*": 1, "b*": 0, "C*": 1}, "sunlight_absorbed_by_an_opaque_piece_percent": 42, "daylight_through_a_10_nm_film_percent": 39, "width_of_hyperbolic_range_eV": 0.0, "absorption_of_a_small_sphere_in_water_um2_per_um3": {"400 to 700 nm": 33, "700 to 1350 nm": 6.8}, "mean_interband_ε2_from_800_to_2500_nm": 29}, "ground_state": {"method": "r²SCAN+rVV10", "program": "dft", "energy_above_hull_meV_per_atom": 115, "magnetic_order": "none"}, "notes_on_the_results": {"notes": ["The free electrons' plasma energy is 1.84 eV (1.7 along a, 2.0 along b and 1.8 along c). The plasmon is given for light polarised along b, where the crystal conducts best. That polarisation's ε₁ first rises through zero at 0.19 eV, but with an ε₂ of 122 that is too damped to count as a plasmon. The lowest zero that is sharp, or has little loss, is the plasmon at 6.55 eV. By axis, the lowest plasmons are: 7.80 eV (a zero at 0.27 eV is too damped) along a, 6.55 eV (a zero at 0.19 eV is too damped) along b and 5.80 eV (a zero at 0.21 eV is too damped) along c.", "For light polarised along b, the ε₂ of the transitions between bands is already over 1 at 0.3 eV, the lowest energy that is looked at, so no onset is given. A clear window, in which it stays under 1 just above the plasmon, is looked for only where the plasmon lies under 5 eV.", "Between 0.5 and 5 eV, a small sphere of it in water absorbs with its most prominent peak at 4.00 eV, where its cross-section for each volume is 120 μm² per μm³ and ε is −2.9 + 2.8i for the polarisation that absorbs most. The sphere's plasmon needs ε₁ near −3.5 and a small ε₂.", "From 0.3 eV, the lowest energy that is looked at, to 1.16 eV, ε₁ is negative for one polarisation and positive for another, and that is the widest of several such stretches. But to count as hyperbolic it has to be larger in size than ε₂ in both, and no such range is 0.05 eV wide. Within that stretch it comes nearest at 0.60 eV, where ε is 10 + 41i along a, −12 + 47i along b and −3.9 + 44i along c."]}, "run_times": {"this_property": ["r²SCAN+rVV10 single point with independent-particle optics (8 atoms, 180 k-points, 90-point k-mesh for the optics, 172 bands, k·p interpolation between the k-points): 2.9 min on 4 vCPUs (Intel Xeon)."]}}